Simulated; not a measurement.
{"formula": "LiAl", "space_group": "Fd-3m", "property": "formation and cohesive energy", "units": {"formation energy": "eV per atom", "cohesive energy": "eV per atom"}, "notes": ["These energies are for 0 K, without zero-point motion, and without spin–orbit coupling unless their method names it.", "The starting structure is a calculated one from the Materials Project, with 4 atoms in the primitive cell.", "A method without structure_from relaxed the crystal itself. Its time sums all of its runs on this crystal, with any search of magnetic orders. A method with structure_from starts from that ground state, whose runs its time leaves out, and so does one with relaxed_again_from, which then relaxes the crystal by its own method. Runs on elements and free atoms, which many crystals share, are mostly left out too. Machines differ, so like runs' times can differ severalfold. K-points are counted before symmetry."], "calculated": {"learned potentials": [{"method": "MACE-MPA-0 (a learned potential that was trained on PBE), at its own relaxed structure and not DFT's", "program": "UPET 0.3.1; MACE 0.3.16; ASE 3.30", "values": {"formation energy": -0.178}, "vCPU_hours": 0.57, "longest_run": "The learned potentials MACE-MPA-0, PET-MAD, PET-OMat and PET-OMATPES, relaxation in each (16 atoms): 45 s on 4 vCPUs (AMD EPYC)", "time_is_shared_with": ["PET-MAD", "PET-OMATPES", "PET-OMat"]}, {"method": "PET-MAD (a learned potential that was trained on r²SCAN), at its own relaxed structure and not DFT's", "program": "UPET 0.3.1; MACE 0.3.16; ASE 3.30", "values": {"formation energy": -0.189}, "vCPU_hours": 0.57, "longest_run": "The learned potentials MACE-MPA-0, PET-MAD, PET-OMat and PET-OMATPES, relaxation in each (16 atoms): 45 s on 4 vCPUs (AMD EPYC)", "time_is_shared_with": ["PET-OMATPES", "PET-OMat", "MACE-MPA-0"]}, {"method": "PET-OMat (a learned potential that was trained on PBE), at its own relaxed structure and not DFT's", "program": "UPET 0.3.1; MACE 0.3.16; ASE 3.30", "values": {"formation energy": -0.188}, "vCPU_hours": 0.57, "longest_run": "The learned potentials MACE-MPA-0, PET-MAD, PET-OMat and PET-OMATPES, relaxation in each (16 atoms): 45 s on 4 vCPUs (AMD EPYC)", "time_is_shared_with": ["PET-MAD", "PET-OMATPES", "MACE-MPA-0"]}, {"method": "PET-OMATPES (a learned potential that was trained on r²SCAN), at its own relaxed structure and not DFT's", "program": "UPET 0.3.1; MACE 0.3.16; ASE 3.30", "values": {"formation energy": -0.216}, "vCPU_hours": 0.57, "longest_run": "The learned potentials MACE-MPA-0, PET-MAD, PET-OMat and PET-OMATPES, relaxation in each (16 atoms): 45 s on 4 vCPUs (AMD EPYC)", "time_is_shared_with": ["PET-MAD", "PET-OMat", "MACE-MPA-0"]}], "the local density approximation": [{"method": "LDA", "program": "our DFT code", "notes": ["Its PAW files were made for PBE, and in tests two programs' LDA formation energies typically differed by 0.01 eV per atom, and by 0.02 in oxides."], "values": {"formation energy": -0.205}, "vCPU_hours": 0.086, "longest_run": "Our DFT code, LDA relaxation (4 atoms, 15×15×15 k-mesh, 4 steps): 17 s on 4 vCPUs (Intel Xeon)"}], "GGAs": [{"method": "AM05", "program": "VASP 6.6.1", "values": {"formation energy": -0.135}}, {"method": "BLYP", "program": "our DFT code", "values": {"formation energy": -0.298}, "vCPU_hours": 0.08, "longest_run": "Our DFT code, BLYP relaxation (4 atoms, 15×15×15 k-mesh, 4 steps): 17 s on 4 vCPUs (Intel Xeon)"}, {"method": "PBE", "program": "VASP 6.6.1", "values": {"formation energy": -0.188}}, {"method": "PBE", "program": "our DFT code", "values": {"formation energy": -0.185}, "vCPU_hours": 0.076, "longest_run": "Our DFT code, PBE relaxation (4 atoms, 15×15×15 k-mesh, 2 steps): 14 s on 4 vCPUs (Intel Xeon)"}, {"method": "PBEsol", "program": "our DFT code", "values": {"formation energy": -0.17}, "vCPU_hours": 0.08, "longest_run": "Our DFT code, PBEsol relaxation (4 atoms, 15×15×15 k-mesh, 4 steps): 17 s on 4 vCPUs (Intel Xeon)"}, {"method": "PBEsol", "program": "VASP 6.6.1", "values": {"formation energy": -0.172}}, {"method": "revPBE", "program": "our DFT code", "values": {"formation energy": -0.174}, "vCPU_hours": 0.079, "longest_run": "Our DFT code, revPBE relaxation (4 atoms, 15×15×15 k-mesh, 4 steps): 19 s on 4 vCPUs (Intel Xeon)"}, {"method": "RPBE", "program": "our DFT code", "values": {"formation energy": -0.175}, "vCPU_hours": 0.083, "longest_run": "Our DFT code, RPBE relaxation (4 atoms, 15×15×15 k-mesh, 4 steps): 20 s on 4 vCPUs (Intel Xeon)"}], "GGAs with dispersion forces": [{"method": "BEEF-vdW", "program": "VASP 6.6.1", "values": {"formation energy": -0.175}}, {"method": "optB86b-vdW", "program": "VASP 6.6.1", "values": {"formation energy": -0.199}}, {"method": "optB88-vdW", "program": "VASP 6.6.1", "values": {"formation energy": -0.246}}, {"method": "PBE+D3", "program": "our DFT code", "values": {"formation energy": -0.204}, "vCPU_hours": 0.086, "longest_run": "Our DFT code, PBE+D3 relaxation (4 atoms, 15×15×15 k-mesh, 4 steps): 16 s on 4 vCPUs (Intel Xeon)"}, {"method": "rev-vdW-DF2", "program": "VASP 6.6.1", "values": {"formation energy": -0.201}}, {"method": "revPBE+D3", "program": "our DFT code", "values": {"formation energy": -0.209}, "vCPU_hours": 0.082, "longest_run": "Our DFT code, revPBE+D3 relaxation (4 atoms, 15×15×15 k-mesh, 5 steps): 19 s on 4 vCPUs (Intel Xeon)"}, {"method": "rVV10", "program": "VASP 6.6.1", "values": {"formation energy": -0.18}}, {"method": "vdW-DF-cx", "program": "VASP 6.6.1", "values": {"formation energy": -0.173}}, {"method": "vdW-DF2", "program": "VASP 6.6.1", "values": {"formation energy": -0.263}}, {"method": "vdW-DF3-opt2", "program": "VASP 6.6.1", "values": {"formation energy": -0.202}}, {"method": "BEEF-vdW, with its ensemble's spread", "program": "VASP 6.6.1", "relaxed_again_from": "r²SCAN", "uncertainty_of_the_calculation": {"formation energy": 0.12}, "values": {"formation energy": -0.175}}], "meta-GGAs": [{"method": "LAK", "program": "VASP 6.6.1", "values": {"formation energy": -0.191}}, {"method": "MS2", "program": "VASP 6.6.1", "values": {"formation energy": -0.217}}, {"method": "r²SCAN", "program": "our DFT code", "values": {"formation energy": -0.194, "cohesive energy": 2.78}, "vCPU_hours": 0.034, "longest_run": "Our DFT code, r²SCAN single point (4 atoms, 5×5×5 k-mesh, spin-polarised): 5 s on 4 vCPUs (AMD EPYC)"}, {"method": "r²SCAN", "program": "VASP 6.6.1", "values": {"formation energy": -0.192, "cohesive energy": 2.78}}, {"method": "r²SCAN", "program": "ABINIT 10.8.3", "values": {"formation energy": -0.204}}, {"method": "r²SCAN+D3", "program": "our DFT code", "values": {"formation energy": -0.202}, "vCPU_hours": 0.09, "longest_run": "Our DFT code, r²SCAN+D3 relaxation (4 atoms, 15×15×15 k-mesh, 4 steps): 14 s on 4 vCPUs (Intel Xeon)"}, {"method": "r²SCAN+D4", "program": "our DFT code", "values": {"formation energy": -0.181}, "vCPU_hours": 0.093, "longest_run": "Our DFT code, r²SCAN+D4 relaxation (4 atoms, 15×15×15 k-mesh, 4 steps): 18 s on 4 vCPUs (Intel Xeon)"}, {"method": "r²SCAN+rVV10", "program": "our DFT code", "values": {"formation energy": -0.187, "cohesive energy": 2.87}, "vCPU_hours": 0.11, "longest_run": "Our DFT code, r²SCAN+rVV10 single point with band energies (4 atoms, 9×9×9 k-mesh, bands at 378 k-points): 18 s on 4 vCPUs (Intel Xeon)"}, {"method": "SCAN", "program": "VASP 6.6.1", "values": {"formation energy": -0.203}}], "hybrid functionals": [{"method": "B3LYP", "program": "our DFT code", "values": {"formation energy": -0.331}, "vCPU_hours": 0.16, "longest_run": "Our DFT code, B3LYP relaxation (4 atoms, 7×7×7 k-mesh, 4 steps): 27 s on 16 vCPUs (AMD EPYC)"}, {"method": "HSE06", "program": "our DFT code", "values": {"formation energy": -0.216}, "vCPU_hours": 0.13, "longest_run": "Our DFT code, HSE06 relaxation (4 atoms, 7×7×7 k-mesh, 3 steps): 18 s on 16 vCPUs (AMD EPYC)"}, {"method": "HSE06", "program": "VASP 6.6.1", "values": {"formation energy": -0.222}}, {"method": "HSE06+D3", "program": "our DFT code", "values": {"formation energy": -0.24}, "vCPU_hours": 0.24, "longest_run": "Our DFT code, HSE06+D3 relaxation (4 atoms, 7×7×7 k-mesh, 5 steps): 35 s on 16 vCPUs (AMD EPYC)"}, {"method": "HSEsol", "program": "our DFT code", "values": {"formation energy": -0.207}, "vCPU_hours": 0.19, "longest_run": "Our DFT code, HSEsol relaxation (4 atoms, 7×7×7 k-mesh, 4 steps): 34 s on 16 vCPUs (Intel Xeon)"}, {"method": "PBE0", "program": "our DFT code", "values": {"formation energy": -0.23}, "vCPU_hours": 0.32, "longest_run": "Our DFT code, PBE0 relaxation (4 atoms, 7×7×7 k-mesh, 4 steps): 61 s on 16 vCPUs (Intel Xeon)"}, {"method": "r²SCAN0", "program": "our DFT code", "values": {"formation energy": -0.222}, "vCPU_hours": 0.24, "longest_run": "Our DFT code, r²SCAN0 relaxation (4 atoms, 7×7×7 k-mesh, 4 steps): 43 s on 16 vCPUs (Intel Xeon)"}, {"method": "r²SCANh", "program": "our DFT code", "values": {"formation energy": -0.204}, "vCPU_hours": 0.2, "longest_run": "Our DFT code, r²SCANh relaxation (4 atoms, 7×7×7 k-mesh, 3 steps): 36 s on 16 vCPUs (Intel Xeon)"}], "the RPA": [{"method": "RPA", "program": "VASP 6.6.1", "structure_from": "r²SCAN", "uncertainty_of_the_calculation": {"formation energy": 0.03, "cohesive energy": 0.05}, "notes": ["The RPA's orbitals, r²SCAN's and not PBEsol's, were chosen here partly because they matched measured energies and volumes slightly better, in tests that may have included this crystal."], "values": {"formation energy": -0.22, "cohesive energy": 2.55}}]}, "without_a_value": [{"methods": ["revTPSS in VASP"], "why": "Our set-up doesn't run it."}, {"methods": ["r²SCAN-L in VASP"], "why": "Our set-up doesn't run it."}, {"methods": ["OFR2 in VASP"], "why": "Our set-up doesn't run it."}, {"methods": ["AFQMC on cohesion, on r²SCAN in our DFT code"], "why": "Our set-up doesn't run it: As it's set up here, AFQMC walks closed shells at one k-point, so it takes only an insulator without moments, and this crystal isn't one."}, {"methods": ["diffusion Monte Carlo on cohesion, on r²SCAN in our DFT code"], "why": "Our set-up doesn't run it: As it's set up here, diffusion Monte Carlo takes only an insulator without moments, and this crystal isn't one."}]}